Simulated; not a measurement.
{"formula": "BaSrMgAsP", "space_group": "Cmc2_1", "property": "band gap", "method": {"name": "HSE06, without phonons or spin–orbit coupling, but for the values that name the coupling", "program": "dft", "known_error": "In our tests on 150 semiconductors to which it gave 1 to 4 eV, HSE06 missed the measured gap by 0.3 eV on average, and was up to about 1 eV too narrow in ionic ones."}, "notes": ["Coordinates of k are in the reciprocal axes of the conventional cell."], "structure": {"cell": {"a": 4.484, "b": 17.455, "c": 7.426}, "sites": [["Ba", "4a", 0, 0.1996, 0], ["Sr", "4a", 0, 0.0311, 0.3045], ["Mg", "4a", 0, 0.409, 0.155], ["As", "4a", 0, 0.1649, 0.5683], ["P", "4a", 0, 0.4462, 0.5091]], "relaxed_in": "r²SCAN+rVV10", "starting_structure": "a calculated one from the Open Quantum Materials Database"}, "values": {"band_gap_eV": 1.56, "gap_type": "indirect", "valence_top_at": "Γ", "conduction_bottom_at": "zone-boundary point k = (0, 1, 0)", "least_direct_gap_eV": 1.79, "least_direct_gap_at": "zone-boundary point k = (0, 1, 0)", "band_gap_with_spin_orbit_eV": 1.54}, "ground_state": {"method": "r²SCAN+rVV10", "program": "dft", "energy_above_hull_meV_per_atom": 3, "band_gap_eV": 1.26, "magnetic_order": "none"}, "notes_on_the_results": {"notes": ["The gap with spin–orbit coupling is HSE06's, less the 0.02 eV that the coupling takes from the gap in r²SCAN on this structure."]}, "run_times": {"this_property": ["HSE06 single point with band energies (10 atoms, 48 k-points, bands at 2 k-points): 23 s on 16 vCPUs (AMD EPYC).", "r²SCAN single point, 2 runs (10 atoms): 10 s (36 k-points) and 21 s (160 k-points) on 4 vCPUs (AMD EPYC).", "r²SCAN single point with band energies, 2 runs (10 atoms, 36 k-points): 17 s (bands at 8 k-points) and 27 s (bands at 62 k-points) on 4 vCPUs (AMD EPYC).", "r²SCAN+SOC single point with band energies (10 atoms, 36 k-points, with a search for the band edges over many further k-points): 34 s on 16 vCPUs (AMD EPYC).", "Together these used 20 vCPU-minutes.", "Of these, the runs added for a study of the band edges with spin–orbit coupling (methods run: r²SCAN, r²SCAN+SOC) used 14 vCPU-minutes.", "A calculation may also rest on runs that weren't added for it."]}}